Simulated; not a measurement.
{"fragment": "cyclo[CH2CH2CH2CHCH]", "formula": "C5H8", "face": "D0₂₃-ZrAl₃(110)", "about": "Part of a network of reactions for the thermal atomic layer deposition of ZrAl3 on itself. The slab was cut from the crystal at rev-vdW-DF2's lattice (a = 4.007, c = 17.296 Å), and is 8.6 Å thick, with its lowest 57% of atoms held and Al outermost. In rev-vdW-DF2 it had the lowest surface energy of 26 endings of 5 low-index faces that aren't polar, each in its smallest cell, at chemical potentials midway between those of the film's equilibria with its two neighbouring solids. In rev-vdW-DF2's tests of this slab with Cl, CO and an adatom, a finer k-mesh than the energies' moved an energy of adsorption by up to 0.03 eV (1.9%), a wider cell (where the site was the same) by 0.01 eV (0.7%), and more held layers by 0.05 eV (3.6%), where the percentages are of those energies' mean size. The film is taken to be this form of the crystal, though it may grow in another, or be amorphous.", "method": "Plane-wave PAW DFT. rev-vdW-DF2 made the structures and vibrations, from starts that learned potentials proposed, and r²SCAN+rVV10, optB88-vdW and RPBE are single points on those structures. optB88-vdW is close kin to rev-vdW-DF2, so their agreement shows little, and RPBE has no dispersion, so it binds large fragments too weakly. A star marks what is adsorbed. Each fragment is alone in its cell on a clean face, where a film that grows is crowded and rough. Energies are electronic, with no zero-point energy unless they say so. The slab is Al66Zr18, with its lowest 48 atoms held, in a cell of 1.47 nm² by 27.5 Å, with a dipole correction. Its k-mesh is 2×2 shifted for structures and 3×3 shifted for energies, which are extrapolated from a Gaussian smearing of 0.2 eV. Each energy had a search for lower electronic states. rev-vdW-DF2's also tested for a magnet, and the other methods have spin only where it found one. Free molecules and solids were relaxed in rev-vdW-DF2 too, in cells and meshes of their own, and each method has one cutoff for them and the slab. Atoms count as bonded within 1.22 times the sum of their covalent radii plus 0.1 Å, and hollows of different stacking aren't told apart. Wavenumbers are with the slab held still, so by the reduced mass the stretch of a bond to one of its atoms is too low, by up to about half where that atom is much the lighter.", "search": "The learned potential PET-MAD relaxed 112 starts, which were made by docking it at random sites. It then tried 96 changes to the lowest. Another learned potential relaxed 144 more starts. DFT relaxed 4 of the proposed structures.", "known_errors": ["Against 9 binding energies of H, O and small molecules on Ru, Rh and Ir, derived from measurements, the mean absolute error was 0.33 eV (29% of the mean size) in rev-vdW-DF2, 0.49 (43%) in r²SCAN+rVV10, 0.33 (29%) in optB88-vdW and 0.29 (25%) in RPBE. In rev-vdW-DF2, all of them were too strong. RPBE's error is mostly that of NH₃ and two alkanes, which it binds too weakly or not at all. In rev-vdW-DF2, 7 differences between them of over 0.2 eV (0.61 on average) were 25% off, and 100% had the right sign. So rev-vdW-DF2 missed our pass mark (0.2 eV and 25%, with differences under 50% off and 85% right in sign). Trends between faces are barely tested. No measured case had a halogen, a precursor or a large ligand, or was on Mo or a compound.", "A random 75 early fragments were searched again, about three times as hard and from another seed. In rev-vdW-DF2 that found a state over 0.1 eV lower (3% of a mean formation energy) in 6 of them, by at most 0.8 eV. The larger ones among them had had about 50 to 65 starts on PET-MAD, where later ones have 112."], "adsorption_energy_eV": {"reaction": "cyclo[CH2CH2CH2CHCH](g) → cyclo[CH2CH2CH2CHCH]*", "rev-vdW-DF2": -0.98, "r²SCAN+rVV10": -0.99, "optB88-vdW": -1.07, "RPBE": -0.2, "range": "0.87 eV, 107% of their mean size (0.09 eV without RPBE)", "signs": "agree"}, "formation_energy_eV": {"reaction": "5 CH4(g) → cyclo[CH2CH2CH2CHCH]* + 6 H2(g)", "rev-vdW-DF2": 3.83, "r²SCAN+rVV10": 4.44, "optB88-vdW": 3.74, "RPBE": 5.17, "range": "1.43 eV, 33% of their mean size (0.70 eV without RPBE)", "signs": "agree"}, "desorption": {"about": "Whole, by detailed balance with an ideal gas, assuming that every collision sticks with no barrier, on 15 sites a nm². It may react sooner. The adsorbate's atoms vibrate harmonically on a rigid slab, with imaginary modes and those under 50 cm⁻¹ raised to that, which understates the entropy of what is loosely bound.", "°C": [200, 300, 400], "rev-vdW-DF2_zero_point_change_on_adsorbing_eV": 0.0, "free_energy_of_adsorption_at_10_Pa_eV": {"rev-vdW-DF2": [0.34, 0.61, 0.87], "r²SCAN+rVV10": [0.33, 0.6, 0.87], "optB88-vdW": [0.25, 0.52, 0.79]}, "log10_rate_constant_per_s": {"rev-vdW-DF2": [7.6, 9.3, 10.5], "r²SCAN+rVV10": [7.5, 9.3, 10.4], "optB88-vdW": [6.7, 8.5, 9.8], "range": [0.9, 0.8, 0.7]}, "unbound_at_this_structure_or_too_weakly_bound_for_a_rate_in": ["RPBE"]}, "in_rev-vdW-DF2": {"bonded": "C to 1 Al (×2)", "bonds_to_the_slab_Å": {"C1–Al(s)": [2.0], "C3–Al(s)": [2.0]}, "own_bonds_Å": {"C1–C3": 1.57, "C3–C5": 1.55, "C5–C8": 1.53, "C1–C11": 1.55, "C8–C11": 1.53}, "bader_charge_e": -1.35, "bader_charges_e": {"C1": -0.63, "C3": -0.63, "C5": 0.04, "C8": 0.04, "C11": 0.04}, "work_function_eV": {"clean": 4.21, "with_it": 4.31}, "largest_move_of_a_slab_atom_Å": 0.28, "wavenumbers_cm-1": "42 46 129 168 179 260 389 446 567 670 830 834 864 893 894 942 983 1005 1014 1018 1127 1154 1184 1228 1238 1271 1280 1281 1422 1430 1440 2861 2867 2884 2907 2928 2968 2970 2977", "poses_and_their_eV_above_it_on_the_structures_mesh": [["C to 1 Al (×2)", 0.0], ["C to 1 Al (×2)", 0.02], ["C to 1 Al (×2)", 0.18], ["no bond to the slab", 0.35]], "structure_Å": "C1 0.00 0.00 2.06; H2 -0.90 0.39 2.56; C3 1.11 1.11 2.06; H4 0.73 2.00 2.58; C5 2.29 0.51 2.86; H6 2.87 1.28 3.39; H7 3.00 -0.02 2.20; C8 1.62 -0.51 3.80; H9 2.34 -1.23 4.23; H10 1.12 0.01 4.63; C11 0.58 -1.17 2.88; H12 -0.20 -1.73 3.43; H13 1.10 -1.90 2.23; Al(s) -0.60 -0.51 0.22; Al(s) 1.60 1.73 0.22"}, "run_times": ["a search for a fragment's poses with the learned potential PET-MAD (97 atoms): 608 s on 16 vCPUs (AMD EPYC).", "relaxations with a learned potential, and not DFT (97 atoms): 22 s on one shared H100.", "rev-vdW-DF2 relaxation of a slab, 5 runs (84 to 97 atoms): 34 to 313 s each on 16 vCPUs (AMD EPYC, Intel Xeon).", "rev-vdW-DF2 single point on a slab, with a search for lower electronic states, 3 runs (84 to 97 atoms): 20 to 517 s each on 16 vCPUs (AMD EPYC, Intel Xeon).", "r²SCAN+rVV10 single point on a slab, with a search for lower electronic states, 2 runs (84 to 97 atoms): 112 to 182 s each on 16 vCPUs (AMD EPYC).", "optB88-vdW single point on a slab, with a search for lower electronic states, 2 runs (84 to 97 atoms): 71 to 99 s each on 16 vCPUs (AMD EPYC, Intel Xeon).", "RPBE single point on a slab, with a search for lower electronic states, 2 runs (84 to 97 atoms): 30 to 35 s each on 16 vCPUs (AMD EPYC).", "rev-vdW-DF2 force constants of an adsorbate by finite differences in the DFT code, 3 runs (97 atoms): 275 to 1,409 s each on 16 vCPUs (AMD EPYC, Intel Xeon)."]}